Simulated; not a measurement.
{"formula": "BaSrO2", "space_group": "R-3m", "property": "dielectric response", "method": {"name": "r²SCAN perturbation theory, at 0 K", "program": "dft", "known_error": "In our tests against measurements, in r²SCAN, electronic permittivities of main-group and closed-shell compounds were typically 4% too high (65 crystals), and static ones from 20 to 40 were 16% off (20, mostly measured at room temperature)."}, "notes": ["The indices and the reflectance, at normal incidence, hold well below the gap and above the vibrations, and the polarisability is by Clausius and Mossotti's relation. A single permittivity is a mean over directions, and the single index and the reflectance follow from the mean electronic permittivity. The principal indices are listed lowest first, and the birefringence is their spread.", "Tensors have x along a and y in the plane of a and b, and a Born tensor is that of the atom at its site's listed position, with a row for each direction of the field.", "The listed frequencies are harmonic, at Γ and transverse, with each degenerate set given once. Stability away from Γ wasn't calculated.", "The remaining notes are on the crystal's structure and ground state.", "The gap in r²SCAN is typically 20 to 30% too narrow, by our tests."], "caution": "The crystal's structure or ground state is in some doubt; see the notes after the results.", "structure": {"cell": {"a": 3.775, "c": 18.621}, "sites": [["Ba", "3a", 0, 0, 0], ["Sr", "3b", 0, 0, 0.5], ["O", "6c", 0, 0, 0.2448]], "relaxed_in": "r²SCAN", "starting_structure": "a calculated one from the Materials Project"}, "values": {"static_permittivity": 28.7, "electronic_permittivity": 3.74, "ionic_permittivity": 25.0, "refractive_index": 1.93, "principal_refractive_indices": [1.932, 1.935, 1.935], "birefringence": 0.002, "reflectance_below_the_gap": 0.101, "electronic_polarisability_Å3_per_formula_unit": 8.73, "static_permittivity_tensor": [[29.2, 0, 0], [0, 29.2, 0], [0, 0, 27.7]], "electronic_permittivity_tensor": [[3.74, 0, 0], [0, 3.74, 0], [0, 0, 3.73]], "born_charges_e": [{"site": "Ba", "mean": 2.69, "tensor": [[2.7, 0, 0], [0, 2.7, 0], [0, 0, 2.68]]}, {"site": "Sr", "mean": 2.45, "tensor": [[2.42, 0, 0], [0, 2.42, 0], [0, 0, 2.5]]}, {"site": "O", "mean": -2.57, "tensor": [[-2.56, 0, 0], [0, -2.56, 0], [0, 0, -2.59]]}], "infrared_active_frequencies_cm-1": [77, 157, 162, 200], "permittivity_that_each_adds": [2.04, 7.33, 15.0, 0.66], "other_optical_frequencies_cm-1": [243, 411], "highest_polar_longitudinal_frequency_cm-1": 439}, "ground_state": {"method": "r²SCAN", "program": "dft", "energy_above_hull_meV_per_atom": 23, "magnetic_order": "none"}, "notes_on_the_results": {"notes": ["Of the 25.0 that the ions add to the mean permittivity, 15.0 comes from the vibration at 162 cm⁻¹ (kinetic energy 83% O and 16% Sr), 7.33 from that at 157 cm⁻¹ (80% O and 20% Ba) and 2.04 from that at 77 cm⁻¹ (50% Sr and 45% Ba). The polar vibrations' mean frequency, weighted by what each adds and taken over inverse squares, is 143 cm⁻¹.", "The lowest optical vibration's kinetic energy is 50% Sr and 45% Ba, and the highest one's 100% O.", "The structure's symmetry forbids piezoelectricity.", "The remaining notes are on the crystal's structure and ground state.", "Learned potentials relaxed some other structures of this formula and put them higher, and DFT didn't calculate them, so one may still be lower."]}, "run_times": {"this_property": ["r²SCAN DFPT Γ-point phonons, permittivity and Born charges with their ground state (4 atoms, 108 k-points, further k-points of its own for the field's response): 30 s on 4 vCPUs (Intel Xeon Platinum 8259CL)."]}}